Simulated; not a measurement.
{"molecule": "SO2(OH)", "what": "The cross section and rate for the ionisation of hydroxodioxosulfur by electrons, with its polarisability, in the gas", "formula": "HO3S", "ligands": {"OH": "hydroxo"}, "about": "Each species is calculated as one molecule in vacuum, in its lowest form found. Molecules are chosen to fill series, and some have never been made.", "series": ["The ions of MO2(OH), in the gas", "The ions of SO2X, in the gas", "The ions of SOₙ(OH), in the gas"], "method": {"structure": "The lowest form found of the neutral, a doublet, from starts that the learned potential OrbMol-v2 proposed. It was relaxed in ωB97X-D3(BJ), in PySCF.", "cross_section": "The binary-encounter-Bethe (BEB) model of Kim and Rudd (Phys. Rev. A 50, 3954), a formula with no fitted constant, on the binding and kinetic energies of Hartree–Fock orbitals from PySCF 2.15.1. Those are in def2-TZVP. The level with the largest share (97%) of the orbital that ωB97X-D3(BJ)'s ion lacks is moved to ωB97M-V's vertical ionisation energy, as is any that lies above that, and the others keep Hartree–Fock's energies, which are often too deep. The rates depend strongly on those levels, so they're rougher than the peak. It's the total over all the ions that a collision gives, but leaves out excitation followed by autoionisation. Orbitals of like energies are listed together. Atoms beyond Ne have that basis uncontracted, and SBKJC core potentials, after Huo and Kim (Chem. Phys. Lett. 319, 576). Ionisation from those cores is left out.", "on_G₀W₀'s_levels": "The same sum, on ωB97X-D3(BJ)'s orbitals in that basis, with their binding energies from PySCF's G₀W₀ (density-fitted, by analytic continuation), and with no level moved. Each estimates a band of the photoelectron spectrum, without spin–orbit coupling, though beyond about 20 eV a real band often breaks up into satellites. Levels that DFT puts deeper than 40 eV only keep DFT's energies, and are marked so. A level's make-up is Löwdin's, in the free atoms' orbitals. Each spin has levels of its own, which only roughly stand for the ion's multiplets.", "dipole_and_polarisability": "ωB97M-V without its VV10 term, in PySCF, with all electrons in x2c-TZVPPall and diffuse functions. The polarisability is the electronic part alone, from the dipole in small static fields."}, "checks_against_measurements": ["On 13 measured peak cross sections of main-group molecules (etchants, CO2 and halides of Si, Ga, Ge and Sn), BEB on Hartree–Fock's levels is off by a mean of 1.54 Å² (20.6%), and it misses the limits that were set beforehand (20% in values, 50% in their differences, and 85% of those with the right sign). Its mean signed error is -9.8%, and its largest is 3.71 Å². Its differences between related molecules are 38% off, and 10 of the 11 that are clearly not zero have the right sign. On those 13, BEB on G₀W₀'s levels is off by 22.7%, and misses the limits too. On 7 more (alcohols, oxides of nitrogen and C2H2), which are too few to judge, the two are off by 12.5% and 20.6%, or 16.1% and 19.5% with a rough value for SiMe4.", "The rates, and the cross sections away from the peak, aren't checked.", "On 240 measured photoelectron bands up to 20 eV, of 50 small closed-shell molecules with no metal (matched in order), G₀W₀ is off by a mean of 0.24 eV (1.6%) and at most 1.0 eV, which passes the limit of 3% that was set beforehand. On 58 measured first bands of closed shells, many with heavy atoms, G₀W₀ is off by a mean of 0.15 eV (1.3%) and at most 0.5 eV, which passes the limit of 3% that was set beforehand. Radicals' aren't checked.", "On 16 measured polarisabilities (of hydrides, halides, three metallocenes and OsO4), ωB97M-V is off by a mean of 0.31 Å³ (3.6%), which passes the limit of 6% that was set beforehand, as do its trends. It had no case like this one, so this counts as unchecked."], "vertical_ionisation_energy_eV": {"ωB97M-V": 10.87, "PBE0-D3(BJ)": 10.97, "r²SCAN-D4": 10.8, "B2GP-PLYP-D3(BJ)": 10.79, "CCSD(T)": 10.73}, "Hartree–Fock_orbitals_[binding_eV,kinetic_eV,electrons]": [[12.7, 56.0, 1, "moved to the ionisation energy"], [13.5, 56.4, 1], [14.2, 64.2, 1], [14.5, 65.0, 1], [15.3, 60.8, 3], [15.6, 62.5, 1], [16.7, 61.1, 1], [17.5, 61.8, 1], [18.4, 42.3, 1], [18.5, 61.7, 1], [19.2, 54.9, 1], [19.7, 57.3, 1], [20.0, 46.7, 1], [20.6, 55.8, 1], [21.5, 49.1, 1], [24.1, 51.3, 1], [25.4, 49.5, 1], [37.4, 71.5, 1], [38.6, 72.9, 3], [41.6, 53.9, 2], [561.2, 794.5, 6]], "BEB_cross_section_Å²": {"12 eV": 0.0426, "15 eV": 0.215, "20 eV": 1.09, "30 eV": 3.12, "50 eV": 5.28, "70 eV": 6.13, "100 eV": 6.42, "200 eV": 5.64, "500 eV": 3.57, "1000 eV": 2.23}, "its_peak": {"eV": 100, "Å²": 6.42}, "BEB_rate_coefficient_for_Maxwellian_electrons_m³_per_s": {"kT = 2 eV": {"value": 3.9e-17, "with_the_methods'_highest_and_lowest_ionisation_energies": [3.8e-17, 4.1e-17]}, "kT = 3 eV": {"value": 4.6e-16, "with_the_methods'_highest_and_lowest_ionisation_energies": [4.5e-16, 4.7e-16]}, "kT = 5 eV": {"value": 4.2e-15, "with_the_methods'_highest_and_lowest_ionisation_energies": [4.2e-15, 4.3e-15]}, "kT = 10 eV": {"value": 3e-14, "with_the_methods'_highest_and_lowest_ionisation_energies": [3e-14, 3e-14]}}, "on_G₀W₀'s_levels": {"G₀W₀_levels_[binding_eV,kinetic_eV,electrons,make-up]": [[11.0, 57.8, 1, "58% O 2p"], [12.9, 64.6, 3, "96% O 2p"], [13.8, 63.8, 3, "95% O 2p"], [14.1, 60.5, 1, "95% O 2p"], [14.7, 61.4, 1, "96% O 2p"], [16.0, 63.4, 1, "78% O 2p"], [16.4, 63.2, 1, "80% O 2p"], [17.0, 42.1, 1, "59% O 2p, 35% S 3p"], [17.4, 56.7, 2, "69% O 2p"], [17.8, 45.4, 1, "57% O 2p, 33% S 3p"], [18.7, 56.6, 1, "59% O 2p, 20% O 2s"], [19.3, 50.7, 1, "55% O 2p, 20% S 3p"], [22.1, 52.4, 1, "50% O 2p"], [22.6, 51.9, 1, "44% O 2p, 20% O 2s"], [32.3, 73.5, 2, "68% O 2s, 26% S 3p"], [33.2, 72.9, 2, "72% O 2s"], [35.8, 51.6, 2, "52% O 2s, 30% S 3s"], [524.5, 793.8, 6, "100% O 1s", "DFT's"]], "BEB_cross_section_Å²": {"12 eV": 0.036, "15 eV": 0.392, "20 eV": 1.64, "30 eV": 3.98, "50 eV": 6.38, "70 eV": 7.24, "100 eV": 7.48, "200 eV": 6.46, "500 eV": 4.05, "1000 eV": 2.52}, "its_peak": {"eV": 95, "Å²": 7.48}, "BEB_rate_coefficient_for_Maxwellian_electrons_m³_per_s": {"kT = 2 eV": 5.7e-17, "kT = 3 eV": 6.7e-16, "kT = 5 eV": 5.8e-15, "kT = 10 eV": 3.9e-14}, "agreement": "Its first level, at 10.99 eV, is 1% above ωB97M-V's vertical ionisation energy. Its peak is 17% above that on Hartree–Fock's levels, and its rate at kT = 3 eV is 47% above theirs."}, "in_ωB97M-V": {"dipole_moment_D": 2.77, "mean_polarisability_Å³": 4.92}, "atoms_in_ωB97X-D3(BJ)_Å": "S 0.000 0.000 0.000; O -0.556 -0.002 -1.323; O 0.385 1.209 0.687; O 1.287 -0.967 -0.060; H 1.861 -0.752 0.691", "run_times": ["ωB97X-D3(BJ) relaxations of a neutral species, with its vibrations, and its single points in four functionals and with spin–orbit coupling, and its ions at that structure, its Hartree–Fock orbitals and its dipole in small fields, in PySCF (5 atoms): 251 s on 4 vCPUs (AMD EPYC).", "ωB97X-D3(BJ) single points of a neutral and its cation, with the neutral's Hartree–Fock orbitals and G0W0 levels, in PySCF (5 atoms): 42 s on 4 vCPUs (AMD EPYC)."]}